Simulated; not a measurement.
{"formula": "TaNiVS4", "space_group": "Imma", "property": "orbital make-up of the electronic states", "method": {"name": "r²SCAN, with Löwdin's projections of the states", "program": "our DFT code", "known_error": "In our tests on 61 crystals, our DFT code and VASP agreed within 0.05 eV on a centre and 1 point on a share nine times in ten, but another choice of orbitals often changes a share by 10 to 60% of itself, and typically moves a centre by 0.1 eV, or by 0.3 for an early metal's d and 0.7 for a metal's p."}, "notes": ["Our DFT code projects the states on free atoms' orbitals, made orthogonal by Löwdin's method, and our own script averages over energy, so counts and shares are approximate.", "A shell's centre is the mean energy of the middle 80% of its filled states, over all its element's atoms, and its marks are the means around their 10% and 90% points. Its count includes its share of the bonds, so a formally empty shell has one too.", "Energies are from the Fermi level, and states are counted down to −12 eV, or −17 for Ta 5d, V 3d and S 3p. A shell may have gaps between its marks, so its centre is a mean and needn't be a level. Weight in a distant band can pull a mark far out, and the centre too.", "Densities of states are of both spins, and are converged to about 5%, except beside narrow peaks and in dips. Those at the Fermi level are averaged over about 0.1 eV, so beside a steep edge they take in its tail.", "The rest of the states lies in shells that aren't named, such as most elements' outer s, or in no orbital, as between the atoms. Most metals' empty p shells aren't projected on, so their neighbours' counts and shares take in part of that weight.", "These states are calculated without spin–orbit coupling, which would split Ta 5d.", "The remaining notes are on the crystal's structure and ground state.", "Without a U, r²SCAN can turn an insulating sulfide or selenide with moments into a metal, as r²SCAN did GaV₄S₈ in our tests, though most such metals had no gap in HSE06 either.", "r²SCAN can give a metal moments that are too large, or that the real one lacks, and can choose the wrong order."], "structure": {"cell": {"a": 6.981, "b": 7.204, "c": 9.62}, "sites": [["Ni", "4e", 0, 0.25, 0.6234], ["Ta", "4c", 0.25, 0.25, 0.25], ["V", "4a", 0, 0, 0], ["S", "8h", 0, -0.0059, 0.7461], ["S", "8i", 0.2359, 0.25, 0.9963]], "relaxed_in": "r²SCAN", "starting_structure": "a calculated one from the Alexandria database"}, "values": {"filled_shells": {"Ni 3d": {"electrons_per_atom": 8.8, "centre_eV": -1.78, "lower_mark_eV": -4.5, "upper_mark_eV": -0.6}, "Ta 5d": {"electrons_per_atom": 3.7, "centre_eV": null, "lower_mark_eV": null, "upper_mark_eV": -0.8}, "V 3d": {"electrons_per_atom": 3.8, "centre_eV": -1.92, "lower_mark_eV": -5.7, "upper_mark_eV": -0.3}, "S 3p": {"electrons_per_atom": 4.6, "centre_eV": -4.42, "lower_mark_eV": -6.3, "upper_mark_eV": -2.1}}, "states_at_the_fermi_level_per_eV_per_atom": 0.31, "mean_states_per_eV_per_atom_in_ranges_from_the_fermi_level": {"−1.5 to 0 eV": 0.86, "−0.3 to 0 eV": 0.49, "0 to 0.3 eV": 0.39, "0 to 1.5 eV": 0.49}, "shares_at_the_fermi_level_percent": {"Ni 3d": 33, "Ta 5d": 20, "V 3d": 20, "S 3p": 20, "the rest": 8}, "states_at_the_fermi_level_per_eV_per_atom_of_its_element": {"Ni 3d": 0.71, "Ta 5d": 0.44, "V 3d": 0.43, "S 3p": 0.11}}, "ground_state": {"method": "r²SCAN", "program": "our DFT code", "energy_above_hull_meV_per_atom": 56, "magnetic_order": "ferrimagnetic"}, "notes_on_the_results": {"notes": ["Part of Ta 5d lies far down, among the s bands, which pull its lower mark down to −10.6 eV, and can pull its centre too, which comes out at −4.17 eV, so neither is given as a value.", "Within 1.5 eV of the Fermi level the density of states, per eV and atom and averaged over about 0.1 eV, is highest (1.34) at the lower end of that range. Within 1.5 eV of the Fermi level it is lowest (0.31) at the Fermi level."]}, "run_times": {"this_property": ["Our DFT code, r²SCAN single point with density of states (14 atoms, 7×7×7 k-mesh, 13×13×13 k-mesh for the density of states, spin-polarised): 2.2 min on 16 vCPUs (Intel Xeon)."]}}